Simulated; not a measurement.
{"formula": "Ca2Rh3CuGe4", "space_group": "P-4m2", "property": "Bader charges", "method": {"name": "r²SCAN, with Bader's analysis of the density", "program": "our DFT code", "known_error": "In our tests on over 100 crystals, our DFT code's and VASP's mean charges of an element differed by 0.01 e in the median, and by about 0.3 e at most, in perchlorates, where our DFT code's match a calculation with all the electrons."}, "notes": ["Sites are numbered by element in the order of the structure's list, and are given only where an element's atoms differ by 0.05 e or more.", "A Bader charge is not an oxidation state: in a salt it's usually smaller, and in an alloy it also counts how the atoms share the space.", "Our own script averages the atoms' charges, and gives any maximum of the density on a bond between two like atoms of a non-metal or metalloid to those atoms.", "Electrons between the atoms, as in an electride, count as an atom's unless the density has a maximum there."], "values": {"mean_charges_e": {"Ca": 1.43, "Rh": -0.89, "Cu": -0.1, "Ge": -0.02}, "charges_of_unlike_sites_e": {"Rh1": -0.74, "Rh2": -0.96, "Ge1": 0.14, "Ge2": 0.14, "Ge3": -0.18}, "mean_basin_volumes_Å3": {"Ca": 13.5, "Rh": 21.5, "Cu": 15.1, "Ge": 18.0}}, "structure": {"cell": {"a": 4.226, "c": 9.985}, "sites": [["Ca", "2g", 0, 0.5, 0.2507], ["Rh", "1a", 0, 0, 0], ["Rh", "2g", 0, 0.5, 0.6285], ["Cu", "1b", 0.5, 0.5, 0], ["Ge", "1c", 0.5, 0.5, 0.5], ["Ge", "1d", 0, 0, 0.5], ["Ge", "2g", 0, 0.5, 0.8735]], "relaxed_in": "r²SCAN", "starting_structure": "a calculated one from the Alexandria database"}, "ground_state": {"method": "r²SCAN", "program": "our DFT code", "energy_above_hull_meV_per_atom": 117, "magnetic_order": "none"}, "run_times": {"this_property": ["Our DFT code, r²SCAN single point with Bader charges (10 atoms, 486 k-points): 82 s on 4 vCPUs (Intel Xeon)."]}}